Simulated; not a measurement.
{"formula": "C6H12Cl2GeSe2", "space_group": "Cmc2_1", "property": "Seebeck coefficient against doping and temperature", "of": {"carriers": "holes"}, "method": {"name": "Boltzmann equation at a constant relaxation time, on r²SCAN's bands with spin–orbit coupling and without rVV10", "program": "The DFT code and BoltzTraP2 26.3.1", "known_error": "In our only tests with gaps over 1 eV in r²SCAN, on three oxides and TiCoSb, whose gaps reach 2.2 eV, it fell short of all 14 measured coefficients, typically by a third. Our checks add no k-points between the lines that a note describes, so a value can occasionally be off by several times what they show, above all where many bands cross near an edge, as in a supercell."}, "notes": ["Each mass is that of one parabolic band with as many holes and the same conductivity or Seebeck coefficient.", "While one sign of carrier conducts, the coefficient depends on how the relaxation time changes with energy, and not on its length. The second set of values has scattering in proportion to the density of states, which in doped crystals missed measurements by more, nearly always falling short, and sometimes had the wrong sign.", "The highest power factor is sought among the dopings of 10¹⁷ to 10²¹ per cm³ that give the coefficient the carriers' own sign, and leave the Fermi level within 0.5 eV of the gap.", "Doping only moves the Fermi level in the static crystal's bands, which is crude at 10²¹ per cm³. Phonon drag and polarons are left out, and whether the crystal can be so doped or so heated isn't calculated.", "The remaining notes are on the crystal's structure and ground state.", "The gap in r²SCAN+rVV10 is typically 20 to 30% too narrow, by our tests."], "caution": "Some of these results are doubtful; see the notes after them.", "structure": {"cell": {"a": 8.985, "b": 11.466, "c": 10.561}, "sites": [["Ge", "4a", 0, 0.0764, -0.003], ["C", "4a", 0, 0.2236, 0.5844], ["C", "4a", 0, 0.4255, 0.2939], ["C", "8b", 0.1446, 0.3796, 0.3491], ["C", "8b", 0.1447, 0.2846, 0.6169], ["H", "4a", 0, 0.1423, 0.6398], ["H", "4a", 0, 0.1959, 0.4852], ["H", "4a", 0, 0.4017, 0.1932], ["H", "4a", 0, 0.4791, 0.7974], ["H", "8b", 0.1504, 0.2845, 0.3481], ["H", "8b", 0.1475, 0.3112, 0.716], ["H", "8b", 0.2394, 0.2274, 0.5983], ["H", "8b", 0.2389, 0.413, 0.2948], ["Se", "8b", 0.1866, 0.4297, 0.5239], ["Cl", "4a", 0, 0.0931, 0.2169], ["Cl", "4a", 0, 0.2727, 0.9522]], "relaxed_in": "r²SCAN+rVV10", "starting_structure": "a measured one from the Crystallography Open Database"}, "values": {"net_doping_per_cm3": [1e+18, 1e+19, 1e+20, 1e+21], "seebeck_coefficient_microvolt_per_K": {"300 K": [663, 465, 268, 71], "600 K": [710, 511, 312, 105], "900 K": [730, 531, 332, 124]}, "seebeck_coefficient_with_scattering_by_density_of_states_microvolt_per_K": {"300 K": [666, 468, 274, 103], "600 K": [738, 540, 342, 137], "900 K": [762, 563, 364, 154]}, "seebeck_coefficient_by_axis_microvolt_per_K": {"a": {"300 K": [664, 466, 268, 71], "600 K": [710, 512, 312, 105], "900 K": [730, 532, 332, 124]}, "b": {"300 K": [null, null, null, null], "600 K": [null, null, null, null], "900 K": [null, null, null, null]}, "c": {"300 K": [582, 383, 181, -58], "600 K": [614, 415, 213, -27], "900 K": [631, 432, 231, -5]}}, "conductivity_over_relaxation_time_1e18_per_ohm_m_s": {"300 K": [0.048, 0.48, 4.8, 46], "600 K": [0.046, 0.46, 4.6, 45], "900 K": [0.045, 0.45, 4.5, 43]}, "conductivity_over_relaxation_time_by_axis_1e18_per_ohm_m_s": {"a": {"300 K": [0.14, 1.4, 14, 140], "600 K": [0.14, 1.4, 14, 130], "900 K": [0.13, 1.3, 13, 130]}, "b": {"300 K": [null, null, null, null], "600 K": [null, null, null, null], "900 K": [null, null, null, null]}, "c": {"300 K": [0.0013, 0.013, 0.11, 0.26], "600 K": [0.00061, 0.006, 0.055, 0.19], "900 K": [0.00037, 0.0037, 0.034, 0.15]}}, "fermi_level_below_the_valence_band_top_eV": {"300 K": [-0.14, -0.08, -0.02, 0.09], "600 K": [-0.32, -0.2, -0.08, 0.09], "900 K": [-0.52, -0.34, -0.15, 0.08]}, "conductivity_mass_in_electron_masses": {"300 K": [0.59, 0.59, 0.59, 0.61], "600 K": [0.61, 0.61, 0.61, 0.63], "900 K": [0.63, 0.63, 0.63, 0.65]}, "seebeck_mass_in_electron_masses": {"300 K": [3.7, 3.7, 3.6, 2.4], "600 K": [2.7, 2.7, 2.6, 1.9], "900 K": [2.1, 2.1, 2.0, 1.6]}, "highest_power_factor_over_relaxation_time_1e10_W_per_m_K2_s": {"300 K": 43, "600 K": 66, "900 K": 79}, "doping_at_that_power_factor_per_cm3": {"300 K": 3e+20, "600 K": 4e+20, "900 K": 5e+20}, "seebeck_coefficient_at_that_power_factor_microvolt_per_K": {"300 K": 170, "600 K": 183, "900 K": 189}, "gap_of_these_bands_eV": 2.7}, "ground_state": {"method": "r²SCAN+rVV10", "program": "dft", "energy_above_hull_meV_per_atom": 98, "magnetic_order": "none"}, "notes_on_the_results": {"notes": ["The bands have a gap of 2.70 eV, against a gap of 2.72 eV without spin–orbit coupling.", "Within 0.3 eV of their top, the valence bands have maxima at the zone-boundary point k = (0.5, 0.5, 0) (one valley). Here k is in the reciprocal axes of the conventional cell. Valleys with a barrier of under 15 meV between them count as one. Where two bands cross, the interpolation can make the crossing look like a valley.", "The sums count the calculated bands' states within 1.2 eV of the band edges, with BoltzTraP2's limit on the Fermi function's argument (fd._FD_XMAX) set to 60. For the second set, our script finds the mean squared velocity at each energy in bins of 0.005 meV, on up to eight randomly shifted k-meshes.", "BoltzTraP2 interpolated the bands from 529 k-points that symmetry leaves distinct, and misses further points near the edges by about 1 meV. The crystal's lattice planes lie up to 10.6 Å apart, so each k-point near a band edge was put on a line of 12 across the zone, at right angles to those planes. As a check, the sums were repeated with lines of half as many, and with a Fourier series that is smoother from one line to the next, each time with other random shifts. That changes the given tables of Seebeck coefficients and conductivities by 3% or less, with a coefficient's size taken as at least 86 μV/K and at most 500. Any that it changes by over 5%, or doesn't give, is null, as is an axis's coefficient wherever its conductivity is. So is any mass or power factor that rests on one, or itself changes by over 10%, or whose best doping isn't settled.", "The values without an axis are for grains of all orientations side by side. It can conduct under 5% as well along b and along c as it does at best, so the coefficient there is of little use."]}, "run_times": {"this_property": ["r²SCAN single point (46 atoms, 24 k-points): 29 s on 4 vCPUs (AMD EPYC).", "r²SCAN single point (46 atoms, 96 k-points): 24 s on 16 vCPUs (AMD EPYC).", "r²SCAN single point with band energies, 3 runs (46 atoms, 24 k-points): from 18 s (bands at 9 k-points) to 25 s (bands at 43 k-points) on 16 vCPUs (AMD EPYC), summing to 62 s.", "r²SCAN+SOC single point with band energies, 4 runs (46 atoms, 24 k-points): from 58 s (bands at 24 k-points) to 7.7 min (bands at 135 k-points) on 16 vCPUs (Intel Xeon), summing to 19 min.", "r²SCAN+SOC single point with band energies (46 atoms, 24 k-points, bands at 157 k-points): 5.1 min on 16 vCPUs (Intel Xeon).", "BoltzTraP2, band interpolation and Boltzmann transport, 3 runs (46 atoms, 20 bands): from 13 s to 17 s (both of those: 529 irreducible k-points) on 4 vCPUs (AMD EPYC), summing to 46 s.", "BoltzTraP2, band interpolation and search for valleys (46 atoms, 20 bands, 378 irreducible k-points): 2 s on 4 vCPUs (Intel Xeon).", "Together these used 6.8 vCPU-hours."]}}